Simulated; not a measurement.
{"formula": "SmVO4", "space_group": "I4_1/a", "property": "electric field gradients and quadrupole couplings", "method": {"name": "r²SCAN", "program": "our DFT code", "known_error": "In our tests on 74 crystals, 83 quadrupole couplings of various elements lay typically 10% from the measured ones, and within 25% four times in five, though small ones can be far off."}, "notes": ["The gradients are for atoms at rest. Vzz is the tensor's principal value of largest size. A coupling is the size of eQVzz/h, for the isotope's tabulated quadrupole moment Q (Stone, IAEA, INDC(NDS)-0833, 2021).", "Any hyperfine field from the 4f moments of Sm is left out.", "The remaining notes are on the crystal's structure and ground state.", "A real form can lie above another if it is made at high pressure or temperature. DFT can also misrank two forms, as r²SCAN puts rutile above anatase, and hcp Co above bcc.", "Sm is calculated as trivalent, with its 4f electrons held in the core, so their moment and levels are left out. Its PAW file is pslibrary's, regenerated with an added f projector that was set by agreement with VASP.", "Sm's empty 4f level may really lie below the conduction band, and narrow the gap.", "The gap in r²SCAN is usually too narrow, unless a real 4f level lies inside it."], "structure": {"origin_choice": 2, "cell": {"a": 5.095, "c": 11.484}, "sites": [["Sm", "4a", 0, 0.25, 0.125], ["V", "4b", 0, 0.25, 0.625], ["O", "16f", 0.138, 0.0009, 0.2957]], "relaxed_in": "r²SCAN", "starting_structure": "a calculated one from the Materials Project"}, "values": {"sites": {"Sm": {"Vzz_1e21_V_per_m2": null}, "V": {"Vzz_1e21_V_per_m2": 4.44, "asymmetry": 0.0, "Vzz_axis": "along c", "isotope": "51V", "quadrupole_coupling_size_MHz": 5.58, "highest_NQR_line_MHz": 1.2}, "O": {"Vzz_1e21_V_per_m2": 2.95, "asymmetry": 0.57, "isotope": "17O", "quadrupole_coupling_size_MHz": 1.82, "highest_NQR_line_MHz": 0.518}}}, "ground_state": {"method": "r²SCAN", "program": "our DFT code", "energy_above_hull_meV_per_atom": 21, "magnetic_order_without_4f_moments": "none"}, "notes_on_the_results": {"notes": ["In 10²¹ V/m², Vzz comes out as −7.67 (asymmetry 0.00) at Sm. That isn't given as a value, since the 4f electrons are frozen as a round shell, which leaves out their own gradient.", "By Löwdin's projections, V's d orbitals hold 3.23 electrons, and dxy + dx²−y² − (dxz + dyz)/2 − dz² is +0.07, with z along the axis of Vzz. These counts move charge from anions to cations, so they compare only between sites with like neighbours, and to about 0.03 electron. A positive imbalance makes Vzz more positive, but uneven p orbitals, which aren't counted, often outweigh it.", "The remaining notes are on the crystal's structure and ground state.", "The crystal lies 21 meV per atom above another structure of this formula, a measured one (COD 1527826) in space group I4_1/amd."]}, "run_times": {"this_property": ["Our DFT code, r²SCAN single point with electric field gradients (12 atoms, 256 k-points): 7 s on 4 vCPUs (AMD EPYC).", "Our DFT code, r²SCAN single point (12 atoms, 256 k-points): 10 s on 4 vCPUs (AMD EPYC).", "Together these used 68 vCPU-seconds."]}}